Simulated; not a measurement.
{"formula": "LuCu3S3", "space_group": "R-3", "property": "refractive index and optical absorption", "method": {"name": "r²SCAN by independent particles, moved to HSE06's gap, without excitons, local fields, phonons or spin–orbit coupling", "program": "dft", "known_error": "In our tests on 54 crystals with direct gaps over 1.2 eV, it missed the refractive index measured below the gap by 3% on average, while Abbe numbers were about a quarter too high, and absorption near the edge was often only half the measured."}, "notes": ["The onsets share the error of HSE06's gap. In our tests on 80 compounds of Cu or Ag, HSE06 missed the measured gap by 0.35 eV on average, and was usually too narrow.", "The remaining notes are on the crystal's structure and ground state.", "r²SCAN puts Cu's and Ag's filled d levels too high, so such a compound's gap is typically 0.6 to 1.1 eV too narrow, and can close."], "caution": "The crystal's structure or ground state is in some doubt; see the notes after the results.", "structure": {"cell": {"a": 6.612, "c": 18.821}, "sites": [["Lu", "6c", 0, 0, 0.1663], ["Cu", "18f", 0, 0.3374, 0.376], ["S", "18f", 0.0013, 0.6691, 0.7513]], "relaxed_in": "r²SCAN", "starting_structure": "a calculated one from the Materials Project"}, "values": {"refractive_index_at_long_wavelengths": 2.8, "electronic_permittivity": 7.86, "refractive_index_at_589_nm": 3.07, "refractive_index_at_589_nm_by_polarisation": {"across c": 3.01, "along c": 3.18}, "birefringence_at_long_wavelengths": 0.11, "birefringence_at_589_nm": 0.172, "abbe_number": null, "onset_of_direct_absorption_at_1_per_μm_eV": 2.68, "onset_above_band_gap_eV": 0.19, "onset_of_direct_absorption_at_10_per_μm_eV": 3.17, "direct_absorption_at_589_nm_per_μm": 0, "efficiency_of_an_ideal_solar_cell_0.5_μm_thick_by_direct_absorption_percent": 9.7}, "ground_state": {"method": "r²SCAN", "program": "dft", "energy_above_hull_meV_per_atom": 8, "magnetic_order": "none"}, "notes_on_the_results": {"notes": ["Every transition is moved up by 0.80 eV, which makes the least direct gap 2.50 eV, as in HSE06. That is also its band gap, to within 0.02 eV.", "The transition across r²SCAN's least direct gap, at Γ, is allowed: its Kane energy 2|p|²/m is 1.82 eV, as a mean over polarisations (2.7 across c and 0.00 along c). That is summed over the 2 transitions within about 0.03 eV of the lowest.", "Some polarisation reaches 1 per μm at 2.60 eV, and at 2.69 eV all of them do, a spread of 0.09 eV. By axis, it is first reached at 2.60 eV across c and 2.69 eV along c.", "Up to 10 eV, the mean ε₂, smoothed by 0.1 eV, has peaks of 11 at 3.6 eV, 9.9 at 4.7 eV, 7.1 at 7.4 eV and 7.3 at 9.3 eV.", "The mean index rises by 0.3032 from 656 to 486 nm, for an Abbe number of 6.8, which doesn't count, since the crystal absorbs at or near those wavelengths.", "Sunlight (AM1.5G) offers 6.3 mA/cm² above the band gap of 2.49 eV, of which a film 500 nm thick on a mirror, with no reflection at its front, absorbs 4.8. With only the radiative loss of a perfect absorber with that gap, a film's efficiency would be 9.7%.", "The remaining notes are on the crystal's structure and ground state.", "Only estimates put some other structures of this formula higher, so one may still be lower. They rest partly on a stored DFT result in the DFT code's r²SCAN+rVV10, shifted by a fit to the scale of the DFT code's r²SCAN, and partly on a structure that a learned potential relaxed, and DFT didn't."]}, "run_times": {"this_property": ["HSE06 single point with band energies (14 atoms, 50 k-points, bands at 3 k-points): 43 s on 16 vCPUs (Intel Xeon).", "r²SCAN single point with independent-particle optics (14 atoms, 81 k-points, 159 bands, k·p interpolation between the k-points): 89 s on 4 vCPUs (Intel Xeon).", "r²SCAN single point with independent-particle optics (14 atoms, 81 k-points, 1 k-point for the optics, 32 empty bands): 30 s on 4 vCPUs (Intel Xeon).", "Together these used 19 vCPU-minutes."]}}